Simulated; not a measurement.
{"formula": "Ag2S2O7", "space_group": "P-1", "property": "relaxed structure and formation energy", "method": {"name": "r²SCAN", "program": "dft", "known_error": "On oxides and halides in our tests, it missed measured formation enthalpies by 0.07 eV per atom and volumes by 1% on average. Its competing phases and elements may have used one too. Put on one zero, their energies agreed within 0.13 meV per atom in nine of ten, but about one magnetic run in fifty ended in another state."}, "notes": ["A learned potential took the relaxation's first steps, and DFT finished it. No distortion of lower symmetry was looked for, except any that an order of spins or orbitals brings, so the crystal may be unstable against one.", "The hull is built from a list of measured and predicted phases of these elements, in the same method. Most of those were relaxed by a learned potential and then loosely by DFT, which in a few left the potential's cell as it was.", "In our tests the cohesive energies of 22 transition metals missed by 0.4 eV per atom on average, and a compound carries its elements' errors in proportion.", "A label such as Ag1 counts that element's sites, in the structure's order.", "The formation energy is relative to fcc Ag, orthorhombic S₈ and O₂ molecules.", "Our list of phases has no other structure of this formula, so none was compared.", "r²SCAN puts Cu's and Ag's filled d levels too high, so such a compound's gap is typically 0.8 to 1.5 eV too narrow, and can close."], "structure": {"cell": {"a": 6.783, "b": 6.818, "c": 6.924, "alpha": 87.13, "beta": 63.37, "gamma": 85.08}, "sites": [["Ag", "2i", 0.2022, 0.3806, 0.2889], ["Ag", "2i", 0.205, 0.8697, 0.9328], ["S", "2i", 0.2895, 0.3759, 0.777], ["S", "2i", 0.3012, 0.8766, 0.3793], ["O", "2i", 0.1431, 0.9025, 0.6031], ["O", "2i", 0.1612, 0.4405, 0.663], ["O", "2i", 0.1804, 0.2393, 0.9578], ["O", "2i", 0.2374, 0.7498, 0.2573], ["O", "2i", 0.3836, 0.5313, 0.8376], ["O", "2i", 0.3941, 0.0557, 0.2632], ["O", "2i", 0.4931, 0.2481, 0.5909]], "relaxed_in": "r²SCAN", "before_relaxation": {"source": "a calculated one from the Materials Project", "space_group": "P-1", "cell": {"a": 6.749, "b": 6.807, "c": 6.908, "alpha": 87.05, "beta": 63.54, "gamma": 85.09}, "sites": [["Ag", "2i", 0.2019, 0.3809, 0.2881], ["Ag", "2i", 0.2055, 0.8713, 0.9301], ["S", "2i", 0.2898, 0.3772, 0.7757], ["S", "2i", 0.3001, 0.8761, 0.3787], ["O", "2i", 0.1414, 0.8998, 0.6017], ["O", "2i", 0.1618, 0.4408, 0.6608], ["O", "2i", 0.1807, 0.2408, 0.9563], ["O", "2i", 0.2379, 0.7507, 0.2545], ["O", "2i", 0.384, 0.5327, 0.8356], ["O", "2i", 0.3931, 0.0558, 0.2651], ["O", "2i", 0.4939, 0.2491, 0.591]]}}, "values": {"formation_energy_eV_per_atom": -1.082, "energy_above_hull_meV_per_atom": 0, "cohesive_energy_eV_per_atom": 3.95, "band_gap_eV": 2.99, "gap_is_direct": false, "least_direct_gap_eV": 3.17, "density_g_per_cm3": 4.56, "volume_Å3_per_atom": 12.96, "magnetic_order": "none", "dimensions_of_bonding": 3, "is_polar": false, "nearest_neighbours_Å": {"S–O": 1.44, "Ag–O": 2.44}, "neighbours": {"Ag1": "8 O at 2.44 to 2.97 Å [1 more O at 3.37 Å]", "Ag2": "6 O at 2.45 to 2.54 Å and 1 Ag at 2.96 Å [AgO₆ octahedron, angles 73 to 108°]", "S1": "4 O (2 at 1.45, 1 at 1.47 and 1 at 1.62 Å)", "S2": "4 O (1 at 1.44, 2 at 1.45 and 1 at 1.66 Å)", "O1": "1 S at 1.44 Å and 2 Ag at 2.50 and 2.97 Å", "O2, O4 and O6": "1 S at 1.45 Å and 2 Ag at 2.44 to 2.54 Å", "O3": "1 S at 1.47 Å and 3 Ag (1 at 2.52, 1 at 2.54 and 1 at 2.60 Å)", "O5": "1 S at 1.45 Å and 3 Ag (1 at 2.49, 1 at 2.66 and 1 at 2.96 Å)", "O7": "2 S at 1.62 and 1.66 Å (126° apart)"}, "shortest_distances_of_other_pairs_Å": {"Ag–S": 3.32}, "lowest_mixture_of_other_formulas": [{"formula": "Ag2SO4", "space_group": "Fddd", "share_of_atoms": 0.636, "formation_energy_eV_per_atom": -0.986, "structure_is_from": "the Materials Project"}, {"formula": "SO3", "space_group": "P2_1/c", "share_of_atoms": 0.364, "formation_energy_eV_per_atom": -1.117, "structure_is_from": "the Materials Project"}], "energy_above_that_mixture_meV_per_atom": -48}, "notes_on_the_results": {"notes": ["Through its 8 O, Ag1 shares edges with 5 Ag and 1 S, and corners with 1 Ag and 6 S. Through its 6 O, Ag2 shares edges with 4 Ag, and corners with 1 Ag (Ag–O–Ag 117°) and 6 S. Through its 4 O, S1 shares an edge with 1 Ag, and corners with 6 Ag and 1 S (S–O–S 126°). Through its 4 O, S2 shares corners with 6 Ag and 1 S (S–O–S 126°).", "No moments survive from a start with parallel spins.", "The band gap is indirect, from the zone-boundary point k = (0.5, 0, 0.5) to Γ. The least direct gap lies at Γ. Here k is in the reciprocal axes of the conventional cell."]}, "run_times": {"relaxation_and_ground_state": ["The learned potential PET-MAD, first guess at the structure, which DFT may not use (22 atoms): 11 s on 4 vCPUs (Intel Xeon).", "r²SCAN single point, 2 runs (22 atoms): 10 s (36 k-points, spin-polarised) and 13 s (150 k-points) on 16 vCPUs (AMD EPYC).", "r²SCAN relaxation (22 atoms, 36 k-points, 9 steps): 16 s on 16 vCPUs (AMD EPYC).", "r²SCAN single point with band energies, 2 runs (22 atoms, 36 k-points): 5 s (bands at 14 k-points) and 14 s (bands at 125 k-points) on 16 vCPUs (AMD EPYC).", "Together these used 16 vCPU-minutes."]}}